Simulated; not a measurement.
{"film": "Pt", "face": "Pt(111)", "precursor": "PtF6", "co_reactants": ["N2H4"], "about": "A calculated cycle of thermal atomic layer deposition (ALD), in growth on one face of the film itself, so it says nothing of nucleation on another material. Its values are calculated, and use a measurement only where they say so. The precursor and the process may never have been tried, and volatility wasn't calculated. * marks an adsorbed species, (g) a gas and (s) a solid. Formulas show which atoms are joined, and no multiple bonds.", "caveat": "In rev-vdW-DF2's tests of this slab with Cl, CO and an adatom, a finer k-mesh than the energies' moved an energy of adsorption by up to 0.02 eV (1.5%), a wider cell (where the site was the same) by 0.03 eV (1.7%), and more held layers by 0.04 eV (2.7%), where the percentages are of those energies' mean size.", "series": ["Thermal ALD on Pt(111) with N2H4, in which the metal's precursor changes", "Thermal ALD on Pt(111) from PtF6, in which the co-reactant changes", "Thermal ALD from PtF6 and N2H4, in which the film or its face changes"], "conditions": "PtF6 at 10 Pa for 2 s, then N2H4 at 100 Pa for 10 s, each followed by 5 s in vacuum.", "method": {"slab": "The slab was cut from the crystal at rev-vdW-DF2's lattice (a = 3.954 Å), and is 6.8 Å thick, with its lowest 50% of atoms held.", "dft": "Plane-wave PAW DFT in our DFT code. Each adsorbed fragment and each step was calculated alone on a slab about 11 to 14 Å wide. Learned potentials proposed poses and paths, and rev-vdW-DF2 gave the structures and the adsorbates' harmonic vibrations. r²SCAN+rVV10, optB88-vdW and RPBE are single points on those. optB88-vdW is close kin to rev-vdW-DF2, so their agreement shows little. RPBE has no dispersion, and can leave a molecule unbound on those structures, which acts as a false barrier to its landing, so its kinetics means little for bulky precursors.", "network": "The steps were listed by rule: the loss of each ligand, the scissions of small fragments, chosen transfers of H and of ligands, and the ways to volatile products. A step outside that list may be faster. A metal complex or silane that any of our cycles doses is taken only in the pose in which it lands, even where a step makes it on the face. Some have a form that is lower by 0.2 to about 2 eV, so such a step can be far too slow.", "rates": "Harmonic transition-state theory, on the adsorbates' own modes less a saddle's lowest, with those under 50 cm⁻¹ raised to that, and ideal gases with their full entropy. There's no tunnelling, and equivalent paths count once. Diffusion and a molecule's landing in its adsorbed state are assumed to have no barrier. An atom joins or leaves a solid, with no barrier, as a bare adatom. On a flat face a lone one usually lies well above the solid, so the last ligand may leave more easily at a real step or island. A metal atom can also do so with one of the face's O, as at a kink, and in a further run with one halogen. Either can give etching, which may or may not be real. Where DFT's layers of a compound film's own elements, or of Al or Zn, gather into islands, atoms also pass straight between those and the solids, which can speed etching as well as growth, though a step's values are a lone adatom's. Other atoms first have to leave theirs.", "simulation": "Our own mean-field rate equations, with 15 sites a nm² and nothing fitted to measurements, ran from the clean face for up to 100 cycles. Residues can go on building up for thousands, so even a growth that isn't marked as still changing may later fall, or stop. By-products never return, one with a metal, Si or B but no C or H leaves no faster than its vapour pressure in that functional allows (where it isn't also a reactant, and the calculated solids and 100 Pa of O2 can make it up; RPBE's is often many powers of ten above the others', and can give false etching), and the face keeps its structure. In a cycle, residues stay on top and block the face, and a solid that their chemical potentials favour is only noted. The precursor was also run by itself, on the steps that all its cycles on this face share, and once more with its metal's carbides, nitrides, oxides and phosphides free to grow and one atomic layer of the film within reach. Any carbon of its own can also become graphite, with no barrier, in a third such run, and in no other. In those three its own O, and its N except on a nitride, are crowded as its other fragments are. No other solid has a surface of its own, so the model can miss the growth of an oxide that ends a real window. The cycles ended sooner only where they repeated exactly, or were very slow to integrate. Any others are marked as still changing if their deposit varied by over 5% plus 0.005 atoms a nm² in the last 30, unless they swing. A swing's mean can depend on the time steps. Bare foreign adatoms that are under 1e-20 a site name no solid, unless the face also holds islands of them, or bare carbon chains.", "crowding": "A fragment's binding weakens as in DFT's layers of it, or of one with the same two or more atoms other than H, and steeply beyond the densest, which a small cell can make too sharp for a large ligand. Any other, and NH3, is raised by the layer's spreading pressure times its van der Waals footprint, and if it's volatile by at most its binding. Any attraction in DFT's layers is left out, unless single atoms gather into islands. A gas with a calculated vapour pressure counts as volatile above 1e-4 Pa, a sharp switch that can itself start or stop the growth. Only this cycle's own layers lend their curves, so another cycle on this face may crowd the same fragment differently. A molecule that may lie on top of the layer takes almost no room, so one that evaporates slowly can pile up past a layer. A metal complex's saddle is raised as its reactants are, and any other by the mean of its two sides. There are no hydrogen bonds between unlike species, so NH3 and H2O are hindered too much. In 5678 of our rev-vdW-DF2 calculations of a fragment or a saddle in a layer of another, made after this rule was chosen, the mean rise was 0.52 eV, and 0.80 eV by this rule, whose mean error was 0.50 eV (77% of the rises' mean size). 40% of those layers were of O, CO, Cl or F, and 75% on pure metals. A full layer can jam, since a step's products need their whole size in it, which can give a false lack of growth. Growth can be very sensitive to those sizes: making one residue 7% smaller cut one cycle's a hundredfold, and giving fragments that differ only in H their own sizes, in place of one, moved some onsets by over 200 K, in several functionals alike. The model also assumes that H crowds only H, that bare metal atoms crowd only each other, that a co-reactant's own O, N, halogen, Si, B, Al or Zn species crowd only each other (but for O beside a halide or oxide precursor), and that all the rest crowd each other. In DFT's layers those groups do crowd each other. The assumption stands in for a real layer's defects and for reactions on top of it, so the groups' amounts can add up to more than a real face holds. One further run has a single group."}, "checks_against_measurements": ["This model missed our pass mark against published processes (70% of each outcome right, and temperatures within 50 K, better than guessing their median and 75% in order). So did an earlier version, whose cases guided its changes. It ran at its own doses, on flat faces, and is fitted to no case, but wasn't built blind to any. Growth counted, self-limited or not, at any temperature that the paper tried, unless one foreign solid stayed favoured. The figures are rev-vdW-DF2's. Its new cases are too few for a pass. Of 6 processes that grew the metal, it grew it in 3, but all of those are just old cases with one more dose. In 6 that grew an oxide or a nitride, it grew no metal, but nothing else either. For 7 precursors, its temperatures of decomposition were a mean 219 K from the published ones (42% of the absolute temperature; +162 K with its sign), or 120 K (23%; +40 K) if their carbon can become graphite, against 85 K for guessing their median. Many of the published ones are only upper bounds, and one is disputed. On the old cases, which are no test of the changes, it grew the metal in 19 of the 24 that did (RPBE in 4, and rev-vdW-DF2 in 2 if every adsorbate crowds every other), and wrongly in 3 of the 11 that didn't. It was off by 78 K (16%; +58 K) in 18 lowest reported temperatures of growth, against 47 K for guessing, and by 267 K (50%; +255 K) in 8 of decomposition, or 126 K (24%; +37 K) with graphite, against 86 K. Temperatures outside 50 to 650 °C count as those ends, and without graphite 9 of the 15 precursors didn't decompose below 650 °C. Most of the processes that grew the metal burn the ligands of Ru, Rh or Ir, and none confirms the model's growth from a chloride, or of a silicide or an aluminide.", "The model also missed our pass mark on published processes for Co, Cu, Ni, Pt, W and four nitrides, with no silicide or aluminide among them. They were listed beforehand, but the model was then changed after runs on closely related cycles, and a few weren't calculated. In rev-vdW-DF2 it grew the metal in 13 of 15 that did (7 if every adsorbate crowds every other, and 4 in RPBE), though two of those were only a Cu precursor's own decomposition. The count stayed at 13 until more of nitrogen's steps were added, which made it 14, but that came after these results had been seen, so the gain is no test. It grew the metal in just 2 of 12 more that had been set aside as poorer tests. It grew a conducting nitride in 2 of 10 that did, and only from 450 °C. Of 28 that gave an oxide, another nitride or nothing, it wrongly grew the conductor in 11 (4 with that crowding), and nothing in 14. With O₂ or O₃ as the only co-reactant, all 12 processes of Co, Cu, Ni and W really gave oxides, but it gave the metal in 7. It was off by a mean 122 K (23% of the absolute temperature; +89 K with its sign) in 11 lowest reported temperatures of growth, most of all on the nitrides, against 79 K for guessing their median. In 11 temperatures of decomposition, many only bounds and none on Cu or Ni, it was off by 264 K (51%; +264 K), or 135 K (26%; +84 K) with graphite, against 66 K. Those figures count as 650 °C the 2 that didn't grow below that, and the 7 that didn't decompose (1 with graphite).", "Against the tabulated enthalpies of 26 whole reactions of 12 precursors (halides, carbonyls and RuO₄), for each molecule of precursor, the mean absolute error was 1.57 eV (47% of the mean size) in rev-vdW-DF2, 1.59 (47%) in r²SCAN+rVV10, 1.94 (57%) in optB88-vdW and 1.76 (52%) in RPBE. Every one was too far uphill in every method, so the methods' spread doesn't show this error. VASP repeated three of them in all but RPBE, and was a further 0.05 to 0.36 eV uphill (2% to 13% of the error). In rev-vdW-DF2, 93 differences between them of over 0.3 eV (5.1 on average) were 15% off, and 95% had the right sign. So rev-vdW-DF2 missed our pass mark (0.5 eV and 15%). For 3 that burn two precursors' ligands, the mean absolute error was 5.53 eV (8.9% of the mean size) in rev-vdW-DF2, 4.46 (7.1%) in r²SCAN+rVV10, 5.67 (9.1%) in optB88-vdW and 4.88 (7.8%) in RPBE. So rev-vdW-DF2 missed our pass mark (the same).", "Against 15 barriers of small molecules on Ru, Rh, Ir and NiAl, derived from measurements (three are those of functionals that match molecular beams, one of them RPBE), the mean absolute error was 0.41 eV (46% of the mean size) in rev-vdW-DF2, 0.50 (55%) in r²SCAN+rVV10, 0.35 (39%) in optB88-vdW and 0.16 (18%) in RPBE. On average rev-vdW-DF2 put the 7 from the gas 0.56 eV (77%) too low, the 5 splittings on the surface 0.29 eV (31%) too low and the 3 recombinations 0.28 eV (22%) too high. In rev-vdW-DF2, 29 differences between them of over 0.2 eV (0.87 on average) were 58% off, and 86% had the right sign. So rev-vdW-DF2 missed our pass mark (0.2 eV and 25%, with differences under 50% off and 85% right in sign). RPBE met it. Trends between faces are barely tested. No measured case had a halogen, a precursor or a large ligand, or was on Mo or a silicide.", "Against 9 binding energies of H, O and small molecules on Ru, Rh and Ir, derived from measurements, the mean absolute error was 0.33 eV (29% of the mean size) in rev-vdW-DF2, 0.49 (43%) in r²SCAN+rVV10, 0.33 (29%) in optB88-vdW and 0.29 (25%) in RPBE. In rev-vdW-DF2, all of them were too strong. RPBE's error is mostly that of NH₃ and two alkanes, which it binds too weakly or not at all. In rev-vdW-DF2, 7 differences between them of over 0.2 eV (0.61 on average) were 25% off, and 100% had the right sign. So rev-vdW-DF2 missed our pass mark (0.2 eV and 25%, with differences under 50% off and 85% right in sign). Trends between faces are barely tested. No measured case had a halogen, a precursor or a large ligand, or was on Mo or a compound."], "this_network": {"fragments": 22, "steps": {"with a saddle": 27, "with an estimated top": 4, "dropped, since a fragment of theirs falls apart by itself": 1}, "layers": 6}, "how_steps_are_given": "Each functional's list is the reaction energy and the barrier (electronic, in eV), and log10 of the rate constant per second at 200, 300 and 400 °C. All are for the bare face, and count from reactants that lie apart, so crowding changes them. A rate is the constant times each reactant's coverage, and a landing's is for one site at its dose's pressure. The bonds and the prefactor are rev-vdW-DF2's, and the prefactor goes with the electronic barrier at 300 °C. The lists of fastest steps rank only scissions, chosen transfers and desorption, and not additions or most other reverse steps, which may be faster.", "cycle": {"simulation": "rev-vdW-DF2's at 100 °C", "outcome": "self-limited growth", "its last cycle's balance for each Pt atom, to two figures, without traces but with side reactions, which an endless supply of gas can make huge": "1.4 PtF6(g) + 9100 N2H4(g) → Pt(s) + 0.42 PtF4(g) + 830 NHNH(g) + 17000 H2(g) + 8200 N2(g) + 0.59 NH3(g) + 6.8 HF(g)", "doubt": "For its gases to leave at 100 °C, the model's crowding has to weaken their binding: PtF4's by at least 1.4 eV. On a real face they may stay, or react in another way.", "route": "One closed route along that cycle's net flows, for one unit of Pt. Others run beside it, so its net reaction needn't be the balance.", "net": {"reaction": "PtF6(g) + 3 N2H4(g) → Pt(s) + 3 NHNH(g) + 6 HF(g)", "electronic energy, and free energy at 200, 300 and 400 °C with each gas at 1 bar, in eV": {"rev-vdW-DF2": [-4.53, -8.35, -9.05, -9.75], "r²SCAN+rVV10": [-4.19, -8.01, -8.71, -9.41], "optB88-vdW": [-4.39, -8.21, -8.91, -9.61], "RPBE": [-4.86, -8.68, -9.38, -10.08]}, "agreement": "The functionals agree on the sign at 300 °C, where they differ by up to 0.67 eV, or 7% of its mean size.", "by_other_methods": {"about": "Enthalpy at 298 K, partly from measurement. The gases and the solid's free atoms are in each method, in Gaussians, with rev-vdW-DF2's vibrations. The atoms condense by their elements' measured enthalpies of sublimation (CRC Handbook, 2000), and a compound forms from its elements in rev-vdW-DF2. It has no spin–orbit coupling, whose lowering of a heavy atom would put deposition further downhill. No rate or simulation uses it. Against the tabulated enthalpies of 12 reductions of gaseous halides and oxides by H₂, the mean absolute error was 0.46 eV (20% of the mean size) in ωB97M-V, 0.55 (23%) in ωB97M(2) and 0.35 (15%) in CCSD(T). So ωB97M-V missed our pass mark (0.5 eV and 15%). On the 26 reactions by which the slabs' methods were checked, the mean absolute error was 0.72 eV (21% of the mean size) in ωB97M-V, 0.85 (25%) in ωB97M(2) and 0.32 (9.4%) in CCSD(T). On the 3 that burn ligands, the mean absolute error was 1.68 eV (2.7% of the mean size) in ωB97M-V, 1.68 (2.7%) in ωB97M(2) and 0.32 (2.1%) in CCSD(T) (on the 1 that gave a value). No scored case had Rh or Ir.", "enthalpy_at_25_°C_eV": {"CCSD(T)": -8.35, "ωB97M-V": -7.74, "ωB97M(2)": -7.33}}}, "doses": [{"dose": "PtF6", "sum": "PtF6(g) → PtF6*", "steps": [{"step": "PtF6(g) → PtF6*", "rev-vdW-DF2": [-3.24, 0.0, 3.7, 3.6, 3.6], "r²SCAN+rVV10": [-4.02, 0.0, 3.7, 3.6, 3.6], "optB88-vdW": [-3.43, 0.0, 3.7, 3.6, 3.6], "RPBE": [-2.19, 0.0, 3.7, 3.6, 3.6]}]}, {"dose": "N2H4", "sum": "PtF6* + 3 N2H4(g) → Pt(s) + 3 NHNH(g) + 6 HF(g)", "steps": [{"step": "N2H4(g) → N2H4*", "times": "3", "rev-vdW-DF2": [-1.53, 0.0, 5.2, 5.1, 5.1], "r²SCAN+rVV10": [-1.74, 0.0, 5.2, 5.1, 5.1], "optB88-vdW": [-1.52, 0.0, 5.2, 5.1, 5.1], "RPBE": [-0.76, 0.0, 5.2, 5.1, 5.1]}, {"step": "PtF6* + H* → PtF5* + HF*", "note": "Its top isn't a converged saddle, but is held where a learned potential's was.", "rev-vdW-DF2": [-0.76, 0.47, 8.3, 9.1, 9.7], "r²SCAN+rVV10": [-0.64, 0.62, 6.7, 7.8, 8.6], "optB88-vdW": [-0.78, 0.45, 8.5, 9.3, 9.9], "RPBE": [-0.73, 0.44, 8.6, 9.4, 9.9], "log10_prefactor": 13.3}, {"step": "PtF5* → PtF4* + F*", "rev-vdW-DF2": [-0.47, 0.52, 7.6, 8.5, 9.2], "r²SCAN+rVV10": [-0.53, 0.6, 6.8, 7.9, 8.6], "optB88-vdW": [-0.47, 0.52, 7.6, 8.6, 9.2], "RPBE": [-0.43, 0.59, 6.8, 7.9, 8.7], "bonds_at_the_saddle": "Pt–F 2.41 Å", "log10_prefactor": 13.1}, {"step": "PtF4* → PtF3* + F*", "rev-vdW-DF2": [-0.02, 0.63, 6.2, 7.3, 8.2], "r²SCAN+rVV10": [0.02, 0.65, 6.0, 7.2, 8.0], "optB88-vdW": [0.05, 0.69, 5.6, 6.9, 7.8], "RPBE": [-0.09, 0.68, 5.6, 6.9, 7.8], "bonds_at_the_saddle": "Pt–F 2.40 Å", "log10_prefactor": 12.9}, {"step": "PtF3* → PtF2* + F*", "rev-vdW-DF2": [0.32, 0.92, 3.0, 4.7, 5.9], "r²SCAN+rVV10": [0.26, 0.87, 3.6, 5.2, 6.3], "optB88-vdW": [0.32, 0.91, 3.2, 4.8, 6.0], "RPBE": [0.42, 1.13, 0.8, 2.9, 4.3], "bonds_at_the_saddle": "Pt–F 2.33 Å", "log10_prefactor": 12.8}, {"step": "N2H4* + F* → NH2NH* + HF*", "times": "3", "rev-vdW-DF2": [-0.52, 0.0, 13.0, 13.1, 13.1], "r²SCAN+rVV10": [-0.56, 0.0, 13.0, 13.1, 13.1], "optB88-vdW": [-0.42, 0.0, 13.0, 13.1, 13.1], "RPBE": [-0.37, 0.0, 13.0, 13.1, 13.1], "bonds_at_the_saddle": "N–H 1.35 Å, H–F 1.10 Å", "log10_prefactor": 13.1}, {"step": "NH2NH* → NHNH* + H*", "times": "3", "rev-vdW-DF2": [0.38, 0.96, 5.1, 6.6, 7.6], "r²SCAN+rVV10": [0.35, 1.01, 4.5, 6.1, 7.2], "optB88-vdW": [0.43, 1.0, 4.7, 6.2, 7.3], "RPBE": [0.39, 1.01, 4.6, 6.1, 7.2], "bonds_at_the_saddle": "N–H 1.51 Å", "log10_prefactor": 15.0}, {"step": "PtF2* + H* → PtF* + HF*", "note": "Its top isn't a converged saddle, but is held where a learned potential's was.", "rev-vdW-DF2": [-0.5, 0.19, 11.0, 11.4, 11.7], "r²SCAN+rVV10": [-0.17, 0.47, 8.0, 9.0, 9.6], "optB88-vdW": [-0.49, 0.17, 11.2, 11.6, 11.8], "RPBE": [-0.98, 0.0, 13.0, 13.1, 13.1], "log10_prefactor": 13.1}, {"step": "NHNH* → NHNH(g)", "times": "3", "rev-vdW-DF2": [1.62, 1.62, 1.0, 3.9, 5.8], "r²SCAN+rVV10": [1.97, 1.97, -2.7, 0.7, 3.2], "optB88-vdW": [1.51, 1.51, 2.2, 4.8, 6.7], "RPBE": [0.63, 0.63, 11.5, 12.5, 13.1], "log10_prefactor": 18.1}, {"step": "PtF* + H* → Pt* + HF*", "note": "Its top is the highest of several saddles.", "rev-vdW-DF2": [0.43, 0.51, 6.8, 7.7, 8.4], "r²SCAN+rVV10": [0.52, 0.56, 6.2, 7.2, 8.0], "optB88-vdW": [0.38, 0.44, 7.4, 8.3, 8.8], "RPBE": [0.33, 0.6, 5.8, 6.9, 7.7], "bonds_at_the_saddle": "Pt–F 2.07 Å, F–H 1.43 Å", "log10_prefactor": 12.2}, {"step": "HF* → HF(g)", "times": "6", "rev-vdW-DF2": [0.17, 0.17, 11.4, 11.6, 11.7], "r²SCAN+rVV10": [0.24, 0.24, 10.7, 11.0, 11.2], "optB88-vdW": [0.19, 0.19, 11.2, 11.4, 11.5], "RPBE": [0.03, 0.03, 12.9, 12.9, 12.8], "log10_prefactor": 13.1}, {"step": "Pt* → Pt(s)", "reaction_energy_eV": {"rev-vdW-DF2": -1.16, "r²SCAN+rVV10": -1.13, "optB88-vdW": -1.11, "RPBE": -1.03}}]}]}, "competing_reactions": {"fastest_steps_of_each_reactant_and_ligand": {"PtF6*": [{"step": "PtF6* + H* → PtF5* + HF*", "values": "as above"}, {"step": "PtF6* → PtF5* + F*", "rev-vdW-DF2": [-0.27, 0.89, 3.9, 5.5, 6.7], "r²SCAN+rVV10": [-0.34, 0.94, 3.4, 5.1, 6.4], "optB88-vdW": [-0.25, 0.87, 4.1, 5.7, 6.9], "RPBE": [0.0, 0.94, 3.4, 5.1, 6.4], "bonds_at_the_saddle": "Pt–F 2.61 Å", "log10_prefactor": 13.4}, {"step": "PtF6* → PtF6(g)", "rev-vdW-DF2": [3.24, 3.24, -16.8, -11.0, -6.9], "r²SCAN+rVV10": [4.02, 4.02, -25.1, -17.8, -12.7], "optB88-vdW": [3.43, 3.43, -18.8, -12.6, -8.3], "RPBE": [2.19, 2.19, -5.6, -1.7, 1.0], "log10_prefactor": 17.5}], "N2H4*": [{"step": "N2H4* + F* → NH2NH* + HF*", "values": "as above"}, {"step": "N2H4* → 2 NH2*", "note": "Its top isn't a converged saddle, but is held where a learned potential's was.", "rev-vdW-DF2": [-0.7, 0.58, 7.0, 7.9, 8.5], "r²SCAN+rVV10": [-0.93, 0.61, 6.6, 7.6, 8.3], "optB88-vdW": [-0.64, 0.59, 6.9, 7.8, 8.5], "RPBE": [-0.38, 0.77, 4.9, 6.2, 7.1], "log10_prefactor": 13.0}, {"step": "N2H4* → NH2NH* + H*", "rev-vdW-DF2": [-0.03, 0.79, 5.1, 6.2, 7.0], "r²SCAN+rVV10": [-0.27, 0.74, 5.5, 6.6, 7.4], "optB88-vdW": [0.11, 0.86, 4.3, 5.6, 6.5], "RPBE": [0.37, 1.05, 2.3, 3.9, 5.1], "bonds_at_the_saddle": "N–H 1.57 Å", "log10_prefactor": 13.1}, {"step": "N2H4* → N2H4(g)", "rev-vdW-DF2": [1.53, 1.53, 0.9, 3.6, 5.4], "r²SCAN+rVV10": [1.74, 1.74, -1.3, 1.7, 3.8], "optB88-vdW": [1.52, 1.52, 1.1, 3.7, 5.5], "RPBE": [0.76, 0.76, 9.1, 10.3, 11.1], "log10_prefactor": 17.0}]}, "the_precursor_alone": {"about": "One dose and purge of the precursor on the clean face at 400 °C, in rev-vdW-DF2's simulation.", "gases_given_off_less_taken_up_per_nm2": {"PtF6(g)": -9.5, "PtF4(g)": 8.7, "PtF5(g)": 1.8, "F2(g)": 0.99, "F(g)": 0.069}, "left_on_each_nm2": {"PtF3*": 2.5, "F*": 1.5, "PtF4*": 0.61, "PtF*": 0.083}, "doubt": "For its gases to leave at 400 °C, the model's crowding has to weaken their binding: F2's by at least 1.7 eV. On a real face they may stay, or react in another way.", "one_of_its_routes": "1/4 Pt(s) + PtF6(g) → PtF5(g) + 1/4 PtF4(g)", "steps": [{"step": "PtF6(g) → PtF6*", "values": "as above"}, {"step": "PtF6* → PtF5* + F*", "values": "as above"}, {"step": "PtF5* → PtF5(g)", "rev-vdW-DF2": [3.57, 3.57, -19.2, -12.8, -8.3], "r²SCAN+rVV10": [4.24, 4.24, -26.5, -18.8, -13.4], "optB88-vdW": [3.69, 3.69, -20.6, -13.9, -9.3], "RPBE": [2.23, 2.23, -5.0, -1.1, 1.7], "log10_prefactor": 18.6}, {"step": "Pt(s) → Pt*", "times": "1/4", "reaction_energy_eV": {"rev-vdW-DF2": 1.16, "r²SCAN+rVV10": 1.13, "optB88-vdW": 1.11, "RPBE": 1.03}}, {"step": "Pt* + F* → PtF*", "times": "1/4", "rev-vdW-DF2": [-0.92, 0.17, 10.7, 11.0, 11.2], "r²SCAN+rVV10": [-0.82, 0.13, 11.1, 11.4, 11.5], "optB88-vdW": [-0.91, 0.17, 10.7, 11.0, 11.2], "RPBE": [-1.07, 0.26, 9.8, 10.3, 10.6], "bonds_at_the_saddle": "Pt–F 4.72 Å", "log10_prefactor": 12.5}, {"step": "PtF* + F* → PtF2*", "times": "1/4", "rev-vdW-DF2": [0.01, 0.29, 9.1, 9.6, 10.0], "r²SCAN+rVV10": [-0.13, 0.33, 8.7, 9.3, 9.7], "optB88-vdW": [-0.04, 0.26, 9.4, 9.9, 10.2], "RPBE": [0.24, 0.31, 8.9, 9.5, 9.9], "bonds_at_the_saddle": "Pt–F 2.04 Å", "log10_prefactor": 12.2}, {"step": "PtF2* + F* → PtF3*", "times": "1/4", "rev-vdW-DF2": [-0.32, 0.6, 6.1, 7.2, 8.0], "r²SCAN+rVV10": [-0.26, 0.61, 6.0, 7.1, 7.9], "optB88-vdW": [-0.32, 0.59, 6.2, 7.3, 8.0], "RPBE": [-0.42, 0.71, 4.9, 6.2, 7.2], "bonds_at_the_saddle": "Pt–F 2.33 Å", "log10_prefactor": 12.5}, {"step": "PtF3* + F* → PtF4*", "times": "1/4", "rev-vdW-DF2": [0.02, 0.65, 5.4, 6.6, 7.4], "r²SCAN+rVV10": [-0.02, 0.63, 5.6, 6.8, 7.6], "optB88-vdW": [-0.05, 0.64, 5.6, 6.7, 7.6], "RPBE": [0.09, 0.77, 4.1, 5.5, 6.6], "bonds_at_the_saddle": "Pt–F 2.40 Å", "log10_prefactor": 12.3}, {"step": "PtF4* → PtF4(g)", "times": "1/4", "rev-vdW-DF2": [2.74, 2.74, -11.7, -6.8, -3.4], "r²SCAN+rVV10": [3.36, 3.36, -18.2, -12.2, -7.9], "optB88-vdW": [2.87, 2.87, -13.0, -7.9, -4.3], "RPBE": [1.48, 1.48, 1.7, 4.3, 6.1], "log10_prefactor": 17.3}]}, "by_thermodynamics": {"about": "Each reactant's most favourable overall reaction by itself or with the film, whatever its rate, among the calculated solids and this network's gases, by rev-vdW-DF2's free energy at 300 °C.", "PtF6": {"reaction": "1/2 Pt(s) + PtF6(g) → 3/2 PtF4(s)", "electronic energy, and free energy at 200, 300 and 400 °C with each gas at 1 bar, in eV": {"rev-vdW-DF2": [-2.08, -0.97, -0.75, -0.54], "r²SCAN+rVV10": [-2.85, -1.74, -1.52, -1.31], "optB88-vdW": [-2.51, -1.4, -1.18, -0.97], "RPBE": [-0.98, 0.13, 0.35, 0.56]}, "agreement": "The functionals disagree on the sign at 300 °C, where they differ by up to 1.87 eV, or 197% of its mean size."}, "N2H4": {"reaction": "N2H4(g) → 2 H2(g) + N2(g)", "electronic energy, and free energy at 200, 300 and 400 °C with each gas at 1 bar, in eV": {"rev-vdW-DF2": [-0.21, -1.88, -2.13, -2.38], "r²SCAN+rVV10": [-0.06, -1.73, -1.98, -2.23], "optB88-vdW": [-0.34, -2.0, -2.25, -2.51], "RPBE": [-0.4, -2.07, -2.32, -2.57]}, "agreement": "The functionals agree on the sign at 300 °C, where they differ by up to 0.34 eV, or 16% of its mean size."}}, "decomposition_in_the_gas": {"method": "Single points in Gaussian bases in our DFT code, on PBE0-D3(BJ) structures, for the single steps that a search with the learned potential OrbMol-v2 found likeliest. Saddles have transition-state theory's rates, and bonds that break without one a ceiling, from rejoining at every collision. The rates are for 10 Pa of the vapour in 100 Pa of N2, and are forward ones alone, so less is lost where the products rejoin. Surfaces, chains and routes of several steps aren't counted, and can be far faster. Against 5 measured rates of silanes' and aluminium alkyls' eliminations at high pressure, the rates were off by a mean factor of 18.1 in ωB97M-V, 19.8 in PBE0-D3(BJ) and 86.0 in r²SCAN-D4. As free-energy barriers, in ωB97M-V, 8 differences between them of over 0.2 eV (0.68 on average) were 29% off, and 100% had the right sign. So ωB97M-V missed our pass mark (tenfold, with differences under 50% off and 85% right in sign). No transition metal's rate was checked, nor the slowing at low pressure. These rates aren't in the simulation.", "PtF6": {"fastest_at_400_°C": "PtF6 → PtF5 + F", "log10 of a ceiling on the calculated channels' forward rate per second at 200, 300 and 400 °C": {"ωB97M-V": [-3.0, -0.1, 1.7], "PBE0-D3(BJ)": [-5.3, -1.9, 0.3], "r²SCAN-D4": [-11.3, -6.4, -3.2], "ωB97M(2)": [-4.5, -1.3, 0.8], "CCSD(T)": [-3.0, -0.2, 1.7]}}, "N2H4": {"fastest_at_400_°C": "N2H4 → 2 NH2", "doubts": ["The total lacks N2H4 → NHNH + H2, which has no rate but may be faster."], "log10 of a ceiling on the calculated channels' forward rate per second at 200, 300 and 400 °C": {"ωB97M-V": [-16.7, -11.6, -8.0], "PBE0-D3(BJ)": [-16.1, -11.1, -7.6], "r²SCAN-D4": [-13.5, -9.0, -5.9], "ωB97M(2)": [-16.8, -11.7, -8.1], "CCSD(T)": [-15.6, -10.7, -7.3]}}}}, "simulated_growth": {"about": "Simulated every 25 °C. Growth is the metal's atoms a nm² in the last cycle, and counts from 0.15. It's unlimited, as in chemical vapour deposition, if it's over 30 or if a dose of the precursor by itself still deposits over a quarter as much after 200 to 1,900 s of it, on the shared steps, which lack any traps or routes that this cycle's add. That deposit may then still be changing, by tenfold or more. What one reactant deposits otherwise is named at about that share, and etching is a net loss of the metal. Such rates assume an endless supply of gas. Self-limited growth needn't be saturated, since the cycle may clear the residues that stop a reactant by itself. A window is where growth is self-limited, the metal's share of the deposit is within 9 at.% of the film's, the precursor doesn't go on depositing with its residues, and no foreign solid is named. One is named only if it's favoured at the end of every dose (in unlimited growth, of the precursor's), among the elements and the incomplete set of compounds, nearly all binary, that were calculated. The face also has to hold over one atom a nm² of each of its foreign elements, even if only in whole ligands, so a solid may be favoured within a window too. Of several, the one that gains most for each of its atoms is named, though another may be more stable. All four functionals put every checked deposition from a halide, a carbonyl or RuO4 too far uphill, by about half of its enthalpy's mean size, so a lack of growth, or etching, may be false even where they agree.", "doubt": "PtF4 or PtF5 leaves as fast as its vapour pressure in the model allows at 50 to 75 °C in rev-vdW-DF2; 175 to 225 °C in r²SCAN+rVV10; 125 to 150 °C in optB88-vdW. That rate is an upper bound, and the pressure can be several powers of ten off, so any etching, onset or end of growth there is unsure.", "rev-vdW-DF2": {"outcomes": {"50 to 125 °C": "self-limited growth", "150 to 300 °C": "no growth of Pt", "325 to 650 °C": "etching"}, "°C": [100, 150, 200, 250, 300, 350, 400], "Pt in a cycle": [3.2, 0.043, 0, 0, 0, -0.44, -0.9], "Pt from the precursor alone": [0, 0, 0, 0, 0, -4.3, -4.1]}, "r²SCAN+rVV10": {"outcomes": {"50 °C": "no growth of Pt", "75 to 225 °C": "self-limited growth", "250 to 300 °C": "no growth of Pt", "325 to 650 °C": "etching"}, "°C": [100, 150, 200, 250, 300, 350, 400], "Pt in a cycle": [4.5, 4.3, 3.1, 0, 0, -0.19, -0.29], "Pt from the precursor alone": [0, 0, 0, 0, 0, -4.1, -4.1], "at_50_°C_where_the_cycles_give_no_growth": {"left_on_each_nm2": {"H*": 7.5, "PtF3*": 4.6, "NH2NH*": 2.4, "NH*": 1.8}}}, "optB88-vdW": {"outcomes": {"50 to 175 °C": "self-limited growth", "200 to 275 °C": "no growth of Pt", "300 to 650 °C": "etching"}, "°C": [100, 150, 200, 250, 300, 350, 400], "Pt in a cycle": [4.2, 2.6, 0, 0, -0.16, -0.32, -0.7], "Pt from the precursor alone": [0, 0, 0, 0, -4.0, -4.2, -4.2]}, "RPBE": {"outcomes": {"50 to 125 °C": "no growth of Pt", "150 °C": "etching", "175 °C": "no growth of Pt", "200 to 650 °C": "etching"}, "°C": [100, 150, 200, 250, 300, 350, 400], "Pt in a cycle": [-0.013, -0.88, -0.42, -9.0, -210, -3300, -47000], "Pt from the precursor alone": [0, 0, -0.11, -10, -220, -3400, -47000], "at_175_°C_where_the_cycles_give_no_growth": {"left_on_each_nm2": {"N*": 3.3}}}, "rev-vdW-DF2, if every adsorbate crowds every other": {"50 °C": "no growth of Pt", "75 to 100 °C": "self-limited growth", "125 to 300 °C": "no growth of Pt", "325 to 650 °C": "etching"}, "rev-vdW-DF2, if a metal atom can join or leave the film with one halogen, as at a kink": {"50 to 100 °C": "self-limited growth", "125 to 650 °C": "etching"}}, "one_simulated_cycle": {"about": "Cycle 19 of rev-vdW-DF2's simulation at 100 °C, on each nm². Only the largest amounts are given.", "doses": [{"dose": "PtF6", "gases_given_off_less_taken_up": {"PtF6(g)": -4.5, "PtF4(g)": 1.3, "HF(g)": 0.085}, "left_after_its_purge": {"PtF6*": 3.2, "F*": 2.6, "NH*": 1.8, "N*": 0.16}}, {"dose": "N2H4", "gases_given_off_less_taken_up": {"H2(g)": 55000, "N2H4(g)": -29000, "N2(g)": 26000, "NHNH(g)": 2600, "HF(g)": 22, "NH3(g)": 1.9}, "left_after_its_purge": {"NH*": 1.9, "N*": 0.11}}]}, "simulated_window_up_to_400_°C": {"rev-vdW-DF2": "50 to 125 °C", "r²SCAN+rVV10": "75 to 225 °C", "optB88-vdW": "50 to 175 °C", "RPBE": "none", "agreement": "The functionals disagree on whether there is one.", "rev-vdW-DF2, if every adsorbate crowds every other": "75 to 100 °C", "rev-vdW-DF2, if a metal atom can join or leave the film with one halogen, as at a kink": "50 to 100 °C", "caveat": "Within rev-vdW-DF2's window, a long dose of the precursor by itself favours solid PtF5. It might go on decomposing on that solid, which the model can't show, so a real window may end far lower.", "solids_within_a_cycle": "At 100 °C rev-vdW-DF2 favours solid PtF4 after PtF6, by 0.26 eV an atom. The model keeps such atoms on top, for another dose to remove, so a real film may be less pure, or that solid."}}